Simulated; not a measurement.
{"formula": "Nb3V8Sb", "space_group": "P3m1", "property": "orbital make-up of the electronic states", "method": {"name": "r²SCAN, with Löwdin's projections of the states", "program": "our DFT code", "known_error": "In our tests on 61 crystals, our DFT code and VASP agreed within 0.05 eV on a centre and 1 point on a share nine times in ten, but another choice of orbitals often changes a share by 10 to 60% of itself, and typically moves a centre by 0.1 eV, or by 0.3 for an early metal's d and 0.7 for a metal's p."}, "notes": ["Our DFT code projects the states on free atoms' orbitals, made orthogonal by Löwdin's method, and our own script averages over energy, so counts and shares are approximate.", "A shell's centre is the mean energy of the middle 80% of its filled states, over all its element's atoms, and its marks are the means around their 10% and 90% points. Its count includes its share of the bonds, so a formally empty shell has one too.", "Energies are from the Fermi level, and states are counted down to −17 eV. A shell may have gaps between its marks, so its centre is a mean and needn't be a level. Weight in a distant band can pull a mark far out, and the centre too.", "Densities of states are of both spins, and are converged to about 5%, except beside narrow peaks and in dips. Those at the Fermi level are averaged over about 0.1 eV, so beside a steep edge they take in its tail.", "The rest of the states lies in shells that aren't named, such as most elements' outer s, or in no orbital, as between the atoms. Most metals' empty p shells aren't projected on, so their neighbours' counts and shares take in part of that weight.", "These states are calculated without spin–orbit coupling, which would split Sb 5p."], "values": {"filled_shells": {"Nb 4d": {"electrons_per_atom": 4.4, "centre_eV": -1.71, "lower_mark_eV": -3.6, "upper_mark_eV": -0.5}, "V 3d": {"electrons_per_atom": 4.0, "centre_eV": -1.42, "lower_mark_eV": -3.2, "upper_mark_eV": -0.3}, "Sb 5s": {"electrons_per_atom": 1.5, "centre_eV": -10.82, "lower_mark_eV": -11.1, "upper_mark_eV": -7.7}, "Sb 5p": {"electrons_per_atom": 3.6, "centre_eV": -4.51, "lower_mark_eV": -5.8, "upper_mark_eV": -1.9}}, "states_at_the_fermi_level_per_eV_per_atom": 1.07, "mean_states_per_eV_per_atom_in_ranges_from_the_fermi_level": {"−1.5 to 0 eV": 1.58, "−0.3 to 0 eV": 1.16, "0 to 0.3 eV": 0.97, "0 to 1.5 eV": 0.84}, "shares_at_the_fermi_level_percent": {"V 3d": 67, "Nb 4d": 15, "Sb 5p": 1, "the rest": 16}, "states_at_the_fermi_level_per_eV_per_atom_of_its_element": {"Nb 4d": 0.66, "V 3d": 1.08, "Sb 5s": 0.037, "Sb 5p": 0.14}}, "structure": {"cell": {"a": 5.04, "c": 8.249}, "sites": [["Nb", "1a", 0, 0, 0], ["Nb", "1a", 0, 0, 0.3712], ["Nb", "1b", "1/3", "2/3", 0.4926], ["V", "1c", "2/3", "1/3", 0.436], ["V", "1c", "2/3", "1/3", 0.9381], ["V", "3d", 0.4986, 0.5014, 0.1862], ["V", "3d", 0.8357, 0.1643, 0.6806], ["Sb", "1b", "1/3", "2/3", 0.8691]], "relaxed_in": "r²SCAN", "starting_structure": "a calculated one from the Alexandria database"}, "ground_state": {"method": "r²SCAN", "program": "our DFT code", "energy_above_hull_meV_per_atom": 90, "magnetic_order": "none"}, "notes_on_the_results": {"notes": ["Within 1.5 eV of the Fermi level the density of states, per eV and atom and averaged over about 0.1 eV, is highest (2.25) at −1.15 eV. It stays above half of that from −1.78 to −0.18 eV, which reaches beyond those 1.5 eV. Within 1.5 eV of the Fermi level it is lowest (0.50) at +0.35 eV."]}, "run_times": {"this_property": ["Our DFT code, r²SCAN single point with density of states (12 atoms, 320 k-points, 1,800-point k-mesh for the density of states): 56 s on 16 vCPUs (Intel Xeon)."]}}